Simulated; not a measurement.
{"formula": "Sc4Mg3Zr", "space_group": "P4/mmm", "property": "orbital make-up of the electronic states", "method": {"name": "r²SCAN, with Löwdin's projections of the states", "program": "our DFT code", "known_error": "In our tests on 61 crystals, our DFT code and VASP agreed within 0.05 eV on a centre and 1 point on a share nine times in ten, but another choice of orbitals often changes a share by 10 to 60% of itself, and typically moves a centre by 0.1 eV, or by 0.3 for an early metal's d and 0.7 for a metal's p."}, "notes": ["Our DFT code projects the states on free atoms' orbitals, made orthogonal by Löwdin's method, and our own script averages over energy, so counts and shares are approximate.", "A shell's centre is the mean energy of the middle 80% of its filled states, over all its element's atoms, and its marks are the means around their 10% and 90% points. Its count includes its share of the bonds, so a formally empty shell has one too.", "Energies are from the Fermi level, and states are counted down to −17 eV. A shell may have gaps between its marks, so its centre is a mean and needn't be a level. Weight in a distant band can pull a mark far out, and the centre too.", "Densities of states are of both spins, and are converged to about 5%, except beside narrow peaks and in dips. Those at the Fermi level are averaged over about 0.1 eV, so beside a steep edge they take in its tail.", "The rest of the states lies in shells that aren't named, such as most elements' outer s, or in no orbital, as between the atoms. Most metals' empty p shells aren't projected on, so their neighbours' counts and shares take in part of that weight.", "The d shell of Sc is wide enough to take in part of the neighbours' states, so its weight in the filled states and at the Fermi level can be too high."], "structure": {"cell": {"a": 3.276, "c": 17.61}, "sites": [["Sc", "2g", 0, 0, 0.1246], ["Sc", "2g", 0, 0, 0.3763], ["Mg", "1c", 0.5, 0.5, 0], ["Mg", "2h", 0.5, 0.5, 0.2482], ["Zr", "1d", 0.5, 0.5, 0.5]], "relaxed_in": "r²SCAN", "starting_structure": "a calculated one from the Alexandria database"}, "values": {"filled_shells": {"Sc 3d": {"electrons_per_atom": 2.0, "centre_eV": -0.98, "lower_mark_eV": -2.4, "upper_mark_eV": -0.2}, "Zr 4d": {"electrons_per_atom": 3.3, "centre_eV": -1.11, "lower_mark_eV": -2.2, "upper_mark_eV": -0.3}}, "states_at_the_fermi_level_per_eV_per_atom": 0.85, "mean_states_per_eV_per_atom_in_ranges_from_the_fermi_level": {"−1.5 to 0 eV": 0.94, "−0.3 to 0 eV": 0.9, "0 to 0.3 eV": 1.06, "0 to 1.5 eV": 1.14}, "shares_at_the_fermi_level_percent": {"Sc 3d": 67, "Zr 4d": 14, "the rest": 19}, "states_at_the_fermi_level_per_eV_per_atom_of_its_element": {"Sc 3d": 1.15, "Zr 4d": 0.95}}, "ground_state": {"method": "r²SCAN", "program": "our DFT code", "energy_above_hull_meV_per_atom": 16, "magnetic_order": "none"}, "notes_on_the_results": {"notes": ["Within 1.5 eV of the Fermi level the density of states, per eV and atom and averaged over about 0.1 eV, is highest (1.87) at the upper end of that range. Within 1.5 eV of the Fermi level it is lowest (0.58) at the lower end of that range."]}, "run_times": {"this_property": ["Our DFT code, r²SCAN single point with density of states (8 atoms, 363 k-points, 1,600-point k-mesh for the density of states): 16 s on 16 vCPUs (AMD EPYC)."]}}